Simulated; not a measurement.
{"formula": "LaEu2TaO6", "space_group": "C2/m", "property": "band gap", "method": {"name": "HSE06, without phonons or spin–orbit coupling", "program": "our DFT code", "known_error": "In our tests on three rock-salt chalcogenides of divalent europium, HSE06's gap was 1 to 1.5 eV narrower than the measured one, and we have no test on its other compounds."}, "notes": ["The least direct gap is taken within one spin.", "With divalent europium this gap depends on the code: VASP's is usually about 0.3 eV narrower than our DFT code's.", "HSE06 with spin–orbit coupling isn't set up here for magnets.", "Spin–orbit coupling, which is left out, may change this gap.", "Coordinates of k are in the reciprocal axes of the conventional cell.", "The remaining notes are on the crystal's structure and ground state.", "r²SCAN can make the volume of a compound of divalent Eu 5% too small.", "r²SCAN puts europium's filled 4f states too high, so the real gap may be much wider than r²SCAN's.", "The ground state's two gaps alone don't show whether spin–orbit coupling has inverted the bands.", "r²SCAN can choose the wrong magnetic order, or give one to a crystal that really has none."], "caution": "The crystal's structure or ground state is in some doubt; see the notes after the results.", "structure": {"cell": {"a": 10.128, "b": 5.934, "c": 5.993, "beta": 123.63}, "sites": [["La", "2a", 0, 0, 0], ["Eu", "4i", 0.2458, 0, 0.72], ["Ta", "2d", 0, 0.5, 0.5], ["O", "4i", 0.2803, 0, 0.1635], ["O", "8j", 0.0689, 0.265, 0.3461]], "relaxed_in": "r²SCAN", "starting_structure": "a calculated one from the Alexandria database"}, "values": {"band_gap_eV": 1.99, "gap_type": "indirect, but nearly direct", "valence_top_at": "zone-boundary point k = (0.5, 0.5, 0)", "conduction_bottom_at": "Γ", "least_direct_gap_eV": 2.01, "least_direct_gap_at": "Γ", "band_gap_with_spin_orbit_eV": null}, "ground_state": {"method": "r²SCAN", "program": "our DFT code", "energy_above_hull_meV_per_atom": 58, "band_gap_eV": 0.33, "band_gap_with_spin_orbit_eV": 0.13, "magnetic_order": "ferromagnetic", "kind_of_order_is_decided_in_this_method": false}, "notes_on_the_results": {"notes": ["Both edges belong to the majority spin.", "The remaining notes are on the crystal's structure and ground state.", "Another structure of this formula, one built by analogy with a form of Ca₂LaTaO₆, in space group Pc, lies 29 meV per atom below the crystal.", "Going by its formulas, the lowest mixture of competing phases holds more trivalent Eu than the crystal does. r²SCAN binds that ion too weakly, and so puts the crystal too low against that mixture.", "The magnetic order is undecided, since the lowest states are too close to rank with confidence.", "The gap depends on the order: in r²SCAN and on the same k-points, another state, with opposed spins and no net moment, has a gap that is 0.13 eV wider."]}, "run_times": {"this_property": ["Our DFT code, HSE06 single point with band energies (10 atoms, 48 k-points, bands at 5 k-points, spin-polarised): 26 s on 16 vCPUs (Intel Xeon)."]}}